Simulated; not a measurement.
{"formula": "Zr5TiAl3", "space_group": "P6_3/mcm", "property": "electric field gradients and quadrupole couplings", "method": {"name": "r²SCAN", "program": "dft", "known_error": "In our tests on 74 crystals, none a known magnet or with a U, 83 quadrupole couplings lay typically 10% from the measured ones, but small ones can be far off, and in four salts with nearly degenerate d orbitals Fe's Mössbauer splittings were mostly 1.6 to 3 times too large."}, "notes": ["The gradients are for atoms at rest. Vzz is the tensor's principal value of largest size. A coupling is the size of eQVzz/h, for the isotope's tabulated quadrupole moment Q (Stone, IAEA, INDC(NDS)-0833, 2021). A site's number counts its element's sites in the structure's order.", "The gradients are those of the magnetic state, whose order, uneven filling of the orbitals or slight distortion can give a site a gradient or an asymmetry that the structure's symmetry forbids. Where it makes a site's atoms differ, the largest is given. An NQR line leaves out the hyperfine field of that order, which would split it.", "The remaining notes are on the crystal's structure and ground state.", "r²SCAN can give a metal moments that are too large, or that the real one lacks, and can choose the wrong order."], "caution": "Some of these results are doubtful; see the notes after them.", "values": {"sites": {"Zr1": {"Vzz_1e21_V_per_m2": 4.65, "asymmetry": 0.01, "isotope": "91Zr", "quadrupole_coupling_size_MHz": 19.8, "highest_NQR_line_MHz": 5.93}, "Zr2": {"Vzz_1e21_V_per_m2": -5.76, "asymmetry": 0.1, "isotope": "91Zr", "quadrupole_coupling_size_MHz": 24.5, "highest_NQR_line_MHz": 7.33}, "Ti": {"Vzz_1e21_V_per_m2": -1.14, "asymmetry": 0.01, "isotope": "49Ti", "quadrupole_coupling_size_MHz": 6.84, "highest_NQR_line_MHz": 1.47}, "Al": {"Vzz_1e21_V_per_m2": -1.08, "asymmetry": 0.11, "Vzz_axis": "at right angles to c", "isotope": "27Al", "quadrupole_coupling_size_MHz": 3.83, "highest_NQR_line_MHz": 1.15}}}, "structure": {"cell": {"a": 8.428, "c": 5.876}, "sites": [["Zr", "4d", "1/3", "2/3", 0], ["Zr", "6g", 0.3188, 0, 0.25], ["Ti", "2b", 0, 0, 0], ["Al", "6g", 0.6567, 0, 0.25]], "relaxed_in": "r²SCAN", "starting_structure": "a calculated one from the Alexandria database"}, "ground_state": {"method": "r²SCAN", "program": "dft", "energy_above_hull_meV_per_atom": 24, "magnetic_order": "antiferromagnetic"}, "notes_on_the_results": {"notes": ["Among the atoms of Al, Vzz lies along 3 different directions.", "By Löwdin's projections, Al's p orbital along the axis of Vzz holds 0.89 electrons, and the two across it 0.85 each on average. These counts move charge from anions to cations, so they compare only between sites with like neighbours, and to about 0.03 electron. In our tests an imbalance of under 0.2 electron followed the gradient poorly.", "At Zr1, Zr2 and Ti, a coarser mesh of k-points may change the gradient by up to a quarter, or by 0.04 × 10²¹ V/m² where it is small."]}, "run_times": {"this_property": ["r²SCAN single point with electric field gradients, 2 runs (36 atoms, spin-polarised): 60 s (105 k-points) and 80 s (140 k-points) on 16 vCPUs (AMD EPYC).", "r²SCAN single point (36 atoms, 180 k-points, spin-polarised): 2.4 min on 16 vCPUs (AMD EPYC).", "Together these used 75 vCPU-minutes."]}}